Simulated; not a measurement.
{"formula": "Sr2RhPtZn", "space_group": "Imm2", "property": "electric field gradients and quadrupole couplings", "method": {"name": "r²SCAN", "program": "dft", "known_error": "These runs use's own PAW data, which differ from the ground state's."}, "notes": ["The gradients are for atoms at rest. Vzz is the tensor's principal value of largest size. A coupling is the size of eQVzz/h, for the isotope's tabulated quadrupole moment Q (Stone, IAEA, INDC(NDS)-0833, 2021).", "Spin–orbit coupling is left out, which can move the gradients at and beside Pt. In our tests it moved some heavy elements' by next to nothing, and Bi's in Bi₂Se₃ by over half.", "We haven't compared a gradient at Pt with measurement, so the known error doesn't cover it."], "caution": "Some of these results are doubtful; see the notes after them.", "values": {"sites": {"Sr": {"Vzz_1e21_V_per_m2": -6.22, "asymmetry": 0.91, "isotope": "87Sr", "quadrupole_coupling_size_MHz": 45.9, "highest_NQR_line_MHz": 7.1}, "Rh": {"Vzz_1e21_V_per_m2": -11.6, "asymmetry": 0.5}, "Pt": {"Vzz_1e21_V_per_m2": -35.0, "asymmetry": 0.72, "Vzz_axis": "along c (towards a neighbouring Rh)"}, "Zn": {"Vzz_1e21_V_per_m2": 8.72, "asymmetry": 0.73, "isotope": "67Zn", "quadrupole_coupling_size_MHz": 25.7, "highest_NQR_line_MHz": 7.12}}}, "structure": {"cell": {"a": 4.273, "b": 9.265, "c": 5.792}, "sites": [["Sr", "4d", 0, 0.3028, 0], ["Rh", "2a", 0, 0, 0.2528], ["Pt", "2a", 0, 0, 0.7435], ["Zn", "2b", 0, 0.5, 0.5085]], "relaxed_in": "r²SCAN", "starting_structure": "a calculated one from the Open Quantum Materials Database"}, "ground_state": {"method": "r²SCAN", "program": "dft", "energy_above_hull_meV_per_atom": 0, "magnetic_order": "none"}, "notes_on_the_results": {"notes": ["By Löwdin's projections in the DFT code, Pt's d orbitals hold 9.20 electrons, and dxy + dx²−y² − (dxz + dyz)/2 − dz² is +0.07, with z along the axis of Vzz. These counts move charge from anions to cations, so they compare only between sites with like neighbours, and to about 0.03 electron. A positive imbalance makes Vzz more positive, but uneven p orbitals, which aren't counted, often outweigh it.", "The gradient at Pt is what is left of large parts that cancel.", "At Sr, Rh and Zn, a coarser mesh of k-points may change the gradient by up to a quarter, or by 0.04 × 10²¹ V/m² where it is small.", "Where the asymmetry is near 1, Vzz's sign and axis say little."]}, "run_times": {"this_property": ["r²SCAN single point with electric field gradients (5 atoms, 3,645 k-points): 1.8 min on 4 vCPUs (Intel Xeon).", "r²SCAN single point with electric field gradients on a coarser k-mesh as a check (5 atoms, 1,944 k-points): 72 s on 4 vCPUs (Intel Xeon).", "r²SCAN single point (5 atoms, 864 k-points): 38 s on 4 vCPUs (AMD EPYC).", "Together these used 14 vCPU-minutes."]}}